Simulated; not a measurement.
{"property": "XPS core-level shifts at a defect", "host": "germanium", "formula": "Ge", "space_group": "Fd-3m", "defect": "Ga on a site of Ge next to P on a site of Ge", "symbol": "Ga_Ge–P_Ge(0)", "charge": 0, "series": ["Core-level shifts of Ga in germanium", "Core-level shifts of P in germanium", "Core-level shifts of the host's atoms around a guest on a site of Ge next to P on a site of Ge in germanium"], "method": "Every value is calculated by DFT, and not measured, in the plane-wave PAW program VASP 6.6.1. The cell has 216 sites, on the measured lattice (at 298 K, doi:10.1107/S0021889875010965), with one mean-value k-point, a cutoff of 410 eV, a finer grid for the density than usual and the PAW files Ga_d_GW, Ge_GW and P_GW. The Ge that gets a hole has Ge_d_GW instead, whose d shell is in the valence, both with the hole and without, but not in the relaxation or the table of atoms. The start is the lowest state of this charge in an earlier search of many sites, shapes and spins, in r²SCAN and HSE06. Its relaxation is in the meta-GGA r²SCAN, as a closed shell. That state's bonds, charges and core levels are used to choose at most three atoms, within 5.5 Å of the defect. On that structure, r²SCAN, the screened hybrid HSE06 and the GGA PBEsol give each one's binding energy as the difference of two total energies (ΔSCF), without and with a whole core hole. Its electron leaves the cell, the valence electrons relax, and the atoms and the other core electrons are held. The hole has no spin, and there is no spin–orbit coupling. Such an energy holds a constant of the PAW file, so only its shift is given, from a reference in the same supercell. Our own code aligns each cell with the perfect one by its far atoms' core levels, and takes out the potential of a charged defect's images, as Kumagai and Oba's point charges (Phys. Rev. B 89, 195205) in the crystal's calculated static permittivity. Bader charges are from critic2, with the smooth valence density summed in the whole density's basins, so they can differ from all-electron ones. The warm-ups start from neutral atoms' density, which in a charged cell draws a harmless warning from VASP's mixer (BRMIX).", "definitions": "A positive shift is to a higher binding energy. It's that between two peaks of one sample, with one Fermi level, in the limit of few defects. A defect that moves the Fermi level also moves all the peaks together, which isn't counted. A charged defect's own potential is counted, with no screening by free carriers or by a nearby defect of the other sign. The initial-state part is from the Kohn–Sham core level in the ground state, and the screening part is the rest, which is negative where the electrons screen the hole better than at the reference. The final state is the one that an SCF with a closed shell reached, and there are no satellites, widths or intensities. Few atoms lie beside a dilute defect, so a shift doesn't show that its peak could be seen. A small v is a vacancy.", "lab_check": "This method missed its lab check, whose mark was a mean miss of 25%. On 36 shifts of a host's atom with one or two known bonds changed, r²SCAN's mean miss was 0.63 eV, or 56% of the measured shifts' mean size (59% in HSE06 and 52% in PBEsol). Of the 34 that were measured at 0.3 eV or more, it gave 33 the right sign and 1 almost no shift, but it gave the smaller shift of Si–H in silicon the wrong sign. All are lines of O, C, Si, Ge or As, so no metal's line was checked, and none was measured at a lone defect in a bulk crystal. They are of the same bond at a surface, at an interface or in a film, where its strain, screening and charge differ. Our shift was too large in 13 of the 14 where our defect was charged (mostly O–H), and too small in 15 of the 22 where it was neutral. On 6 shifts between two forms of a guest, mostly in heavily doped or implanted samples, r²SCAN's mean miss was 2.55 eV (89%), with every sign right. Most of that miss is from two shifts in SiO₂ between forms of opposite charge, which it made about 2.5 times too large.", "known_error": "In our tests in r²SCAN, a cell about twice as large moved 35 shifts at 16 charged defects by a mean 0.02 eV (1.5% of their mean size) and at most 0.08, and 12 shifts at 6 neutral ones by a mean 0.04 eV (6%) and at most 0.15, at a deep defect in silicon. A cutoff of 600 eV with harder PAW files for the light elements moved 20 shifts by a mean 0.01 eV (0.7%). Like atoms' core levels in the perfect cells differ by up to 0.04 eV, and mostly by under 0.01, so a shift of under 0.1 eV means little. Searching 61 defects again, with three times the random moves, found a lower state at 7 of their 183 stable charges (4%).", "notes": ["With one k-point, atoms that should be alike beside a deep defect in silicon can differ in their places and shifts, and the most shifted of them is the one given. This host's narrow gap probably gives it the same error.", "In our tests on a few gas molecules, the frozen core of this PAW file for P made P 2p shifts about 8% larger than all-electron ΔSCF's in PySCF."], "lines": [{"line": "Ga 2p", "atom": "Ga1", "which": "the defect's own Ga", "neighbours_in_r²SCAN": "1 P at 2.41 Å and 3 Ge at 2.43 to 2.44 Å", "Bader_charge_in_r²SCAN_e": 0.46, "against": "the line of Ga_Ge(-1) in the same crystal", "shift_eV": {"r²SCAN": 0.55, "HSE06": 0.56, "PBEsol": 0.49}, "agreement_between_methods": "The three methods agree on the sign. They span 0.07 eV, or 13% of their mean size.", "parts_in_r²SCAN_eV": {"initial_state": 0.48, "screening": 0.07}, "alignment_and_images_included_in_r²SCAN_eV": 0.15, "reference_sites_in_r²SCAN": [{"neighbours": "4 Ge at 2.42 to 2.43 Å", "Bader_charge_e": 0.34}], "shift_in_r²SCAN_in_a_cell_of_440_sites_eV": 0.55}, {"line": "P 2p", "atom": "P2", "which": "the defect's own P", "neighbours_in_r²SCAN": "3 Ge at 2.40 Å and 1 Ga at 2.41 Å", "Bader_charge_in_r²SCAN_e": -0.65, "against": "the line of P_Ge(+1) in the same crystal", "note": "With the hole in the reference the lowest empty level lies only 0.19 eV in PBEsol above the highest filled one, at this k-point. So some charge may have fallen towards that hole, or another final state may lie close by, and this shift is less sure.", "shift_eV": {"r²SCAN": -0.48, "HSE06": -0.49, "PBEsol": -0.43}, "agreement_between_methods": "The three methods agree on the sign. They span 0.06 eV, or 13% of their mean size.", "parts_in_r²SCAN_eV": {"initial_state": -0.54, "screening": 0.06}, "alignment_and_images_included_in_r²SCAN_eV": -0.15, "reference_sites_in_r²SCAN": [{"neighbours": "4 Ge at 2.42 Å", "Bader_charge_e": -0.59}], "shift_in_r²SCAN_in_a_cell_of_440_sites_eV": -0.48}, {"line": "Ge 2p", "atom": "Ge3", "which": "the Ge whose bonds the defect changes most, or one of several such, which is on or near a site of its own, 2.4 Å from the nearest part of the defect", "neighbours_in_r²SCAN": "1 P at 2.40 Å and 3 Ge at 2.46 to 2.47 Å", "Bader_charge_in_r²SCAN_e": 0.16, "against": "the line of Ge in the perfect crystal", "shift_eV": {"r²SCAN": 0.38, "HSE06": 0.39, "PBEsol": 0.33}, "agreement_between_methods": "The three methods agree on the sign. They span 0.06 eV, or 16% of their mean size.", "parts_in_r²SCAN_eV": {"initial_state": 0.34, "screening": 0.04}, "alignment_and_images_included_in_r²SCAN_eV": 0.0, "reference_sites_in_r²SCAN": [{"neighbours": "4 Ge at 2.45 Å", "Bader_charge_e": 0.0}], "shift_in_r²SCAN_in_a_cell_of_440_sites_eV": 0.37}], "structure_in_r²SCAN": {"shape": "One Ga lies on a 4-fold site of Ge, with 1 P at 2.41 Å and 3 Ge at 2.43 to 2.44 Å. One P lies on a 4-fold site of Ge, with 3 Ge at 2.40 Å and 1 Ga at 2.41 Å. Those two atoms are 2.41 Å apart.", "largest_force_eV_per_Å": 0.03, "triplet_above_the_closed_shell_at_this_structure_and_k_point_eV": 0.67, "nearest_and_most_shifted_atoms": {"columns": "atom, x, y and z (Å from the defect's middle), Bader charge (e), and initial-state shift (eV; Ga 2p, Ge 2p and P 2p) from its own site in the perfect crystal, or for one of the defect's own atoms from its reference. The initial-state shifts of Ge are rough here, with the d shell frozen, which has moved them by up to 0.6 eV, or more than their size", "rows": ["Ga1 0.697 -0.694 0.696 +0.46 +0.48", "P2 -0.697 0.694 -0.696 -0.65 -0.54", "Ge3 -2.079 -0.699 -2.080 +0.16 +0.41", "Ge4 -2.079 2.079 0.697 +0.16 +0.41", "Ge5 0.699 2.079 -2.081 +0.16 +0.40", "Ge6 2.115 0.680 2.118 -0.09 -0.33", "Ge7 2.114 -2.119 -0.681 -0.09 -0.33", "Ge8 -0.681 -2.118 2.117 -0.09 -0.31", "Ge9 -3.507 0.702 -3.509 +0.00 +0.08", "Ge10 -3.507 3.507 -0.703 +0.00 +0.08", "Ge11 -0.701 3.507 -3.509 +0.00 +0.07", "Ge12 -0.655 3.490 2.138 +0.00 +0.08", "Ge13 -0.655 -2.140 -3.492 +0.00 +0.08", "Ge14 2.140 3.489 -0.656 +0.00 +0.07", "Ge15 2.140 0.654 -3.491 +0.00 +0.07", "Ge16 -3.492 -2.142 -0.656 +0.00 +0.07", "Ge17 0.759 2.096 3.568 +0.00 -0.08", "Ge18 0.760 -3.569 -2.097 +0.00 -0.08"]}, "references": {"Ga_Ge(-1)": "One Ga lies on a 4-fold site of Ge, with 4 Ge at 2.42 to 2.43 Å.", "P_Ge(+1)": "One P lies on a 4-fold site of Ge, with 4 Ge at 2.42 Å."}, "primitive_cell_Å": ["0.0000 2.8289 -2.8289", "-2.8285 -2.8288 0.0000", "0.0000 2.8289 2.8289"], "supercell_matrix": [[3, 6, 3], [3, 0, 3], [3, 0, -3]], "nearest_image_Å": 17}, "run_times": ["r²SCAN relaxation in VASP, with core levels and a triplet's single point, 3 runs (216 atoms): 1,242 to 2,395 s each on 16 vCPUs (AMD EPYC, Intel Xeon).", "r²SCAN relaxation of the perfect cell in VASP, with core levels (216 atoms): 403 s on 16 vCPUs (AMD EPYC).", "r²SCAN single point in VASP, and its Bader charges in critic2, 4 runs (216 atoms): 787 to 1,285 s each on 16 vCPUs (AMD EPYC).", "r²SCAN single points without a core hole and with each, in VASP, from a semilocal warm-up, 5 runs (216 atoms): 1,043 to 1,679 s each on 16 vCPUs (AMD EPYC).", "HSE06 single point without a core hole, in VASP, from a semilocal warm-up, 6 runs (216 atoms): 1,335 to 2,029 s each on 16 vCPUs (AMD EPYC, Intel Xeon).", "HSE06 single point with a core hole, in VASP, from a semilocal warm-up, 6 runs (216 atoms): 1,588 to 2,555 s each on 16 vCPUs (AMD EPYC, Intel Xeon).", "PBEsol single points without a core hole and with each, in VASP, from a semilocal warm-up, 5 runs (216 atoms): 360 to 658 s each on 16 vCPUs (AMD EPYC, Intel Xeon).", "PBEsol single point without a core hole, in VASP, from a semilocal warm-up (216 atoms): 180 s on 16 vCPUs (AMD EPYC).", "r²SCAN relaxation in VASP, with core levels and a triplet's single point, 3 runs (440 atoms): 2,557 to 5,594 s each on 32 vCPUs (AMD EPYC, Intel Xeon).", "r²SCAN relaxation of the perfect cell in VASP, with core levels (440 atoms): 1,088 s on 32 vCPUs (Intel Xeon).", "r²SCAN single points without a core hole and with each, in VASP, from a semilocal warm-up, 5 runs (440 atoms): 2,186 to 5,354 s each on 32 vCPUs (AMD EPYC)."]}